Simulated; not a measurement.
{"formula": "C26H30N12O8", "space_group": "P-1", "property": "refractive index and optical absorption", "method": {"name": "r²SCAN+rVV10 by independent particles, moved to HSE06's gap, without excitons, local fields, phonons or spin–orbit coupling", "program": "dft", "known_error": "In our tests on three crystals of molecules or rare-gas atoms the refractive index was 6 to 9% too high, partly because their relaxed cells are denser than the measured ones."}, "notes": ["Local fields, which are strong in a molecule or a molecular ion, would lower the index most along its bonds, and can halve the birefringence, though they hardly changed a carbonate's.", "The onsets rest on HSE06's gap, which is too narrow in such crystals, and leave out excitons, which lower a real edge and so take back much of that error, or reverse it. In our two tests, that gap lay 0.3 and 0.4 eV above the measured edge of absorption.", "Coordinates of k are in the reciprocal axes of the conventional cell.", "The remaining notes are on the crystal's structure and ground state.", "In a crystal of molecules, the gap in r²SCAN+rVV10 was typically 35 to 45% narrower than by G₀W₀ in our tests."], "structure": {"cell": {"a": 5.101, "b": 11.379, "c": 12.12, "alpha": 74.41, "beta": 87.32, "gamma": 86.57}, "sites": [["C", "2i", 0.0073, 0.496, 0.3411], ["C", "2i", 0.0203, 0.8335, 0.5373], ["C", "2i", 0.038, 0.1534, 0.0962], ["C", "2i", 0.0644, 0.8394, 0.3162], ["C", "2i", 0.1039, 0.4787, 0.4614], ["C", "2i", 0.1454, 0.1008, 0.6405], ["C", "2i", 0.1868, 0.774, 0.9683], ["C", "2i", 0.192, 0.4419, 0.2652], ["C", "2i", 0.2324, 0.7751, 0.4935], ["C", "2i", 0.3473, 0.028, 0.7201], ["C", "2i", 0.3588, 0.7072, 0.9128], ["C", "2i", 0.4099, 0.3606, 0.9234], ["C", "2i", 0.4187, 0.7074, 0.1309], ["H", "2i", 0.0055, 0.8297, 0.6279], ["H", "2i", 0.0249, 0.4064, 0.7019], ["H", "2i", 0.0785, 0.8437, 0.2257], ["H", "2i", 0.162, 0.3825, 0.4987], ["H", "2i", 0.1843, 0.5432, 0.6578], ["H", "2i", 0.1696, 0.0882, 0.9602], ["H", "2i", 0.2345, 0.4213, 0.1118], ["H", "2i", 0.282, 0.5292, 0.4568], ["H", "2i", 0.2468, 0.4167, 0.8798], ["H", "2i", 0.3402, 0.0932, 0.2731], ["H", "2i", 0.3362, 0.7076, 0.8244], ["H", "2i", 0.3526, 0.0392, 0.0857], ["H", "2i", 0.3857, 0.7253, 0.5494], ["H", "2i", 0.445, 0.7082, 0.2192], ["H", "2i", 0.5038, 0.9538, 0.5948], ["O", "2i", 0.0675, 0.1587, 0.1957], ["O", "2i", 0.1034, 0.4594, 0.1605], ["O", "2i", 0.3557, 0.0377, 0.8197], ["O", "2i", 0.4016, 0.3882, 0.2954], ["N", "2i", 0.169, 0.104, 0.5295], ["N", "2i", 0.1964, 0.088, 0.0425], ["N", "2i", 0.2168, 0.7744, 0.0769], ["N", "2i", 0.2544, 0.7771, 0.383], ["N", "2i", 0.4399, 0.3597, 0.0324], ["N", "2i", 0.4925, 0.0469, 0.3218]], "relaxed_in": "r²SCAN+rVV10", "starting_structure": "a measured one from the Crystallography Open Database"}, "values": {"refractive_index_at_long_wavelengths": 1.72, "electronic_permittivity": 2.97, "refractive_index_at_589_nm": 1.76, "refractive_index_at_589_nm_by_polarisation": {"at 38° from b": 1.49, "at 37° from c": 1.85, "at 47° from a": 1.91}, "birefringence_at_long_wavelengths": 0.379, "birefringence_at_589_nm": 0.416, "abbe_number": 28, "onset_of_direct_absorption_at_1_per_μm_eV": 3.93, "onset_above_band_gap_eV": 0.07, "onset_of_direct_absorption_at_10_per_μm_eV": 5.01, "direct_absorption_at_589_nm_per_μm": 0, "efficiency_of_an_ideal_solar_cell_0.5_μm_thick_by_direct_absorption_percent": 0.1}, "ground_state": {"method": "r²SCAN+rVV10", "program": "dft", "energy_above_hull_meV_per_atom": 191, "magnetic_order": "none"}, "notes_on_the_results": {"notes": ["Every transition is moved up by 1.21 eV, which makes the least direct gap 3.87 eV, as in HSE06. That is also its band gap, to within 0.02 eV.", "The transition across r²SCAN+rVV10's least direct gap, at the zone-boundary point k = (0, 0, 0.5), is weak: its Kane energy 2|p|²/m is 0.04 eV, as a mean over polarisations. The first transition at that point whose mean Kane energy is 1 eV or more lies 1.24 eV higher.", "Some polarisation reaches 1 per μm at 3.87 eV, and at 4.64 eV all of them do, a spread of 0.78 eV. The first polarisation lies at 26° from a and the last at 42° from a, 65° apart.", "Up to 11 eV, the mean ε₂, smoothed by 0.1 eV, has peaks of 3.3 at 5.6 eV, 1.7 at 7.1 eV and 2.9 at 8.2 eV.", "The remaining notes are on the crystal's structure and ground state.", "Its volume ends 8% smaller than in the measured structure from which it began. The calculation leaves out thermal and zero-point expansion."]}, "run_times": {"this_property": ["HSE06 single point with band energies (76 atoms, 12 k-points, bands at 6 k-points): 40 s on 32 vCPUs (Intel Xeon).", "r²SCAN+rVV10 single point with independent-particle optics (76 atoms, 30 k-points, 293 bands, k·p interpolation between the k-points): 49 s on 16 vCPUs (AMD EPYC).", "r²SCAN+rVV10 single point with independent-particle optics (76 atoms, 30 k-points, 1 k-point for the optics, 103 empty bands): 41 s on 16 vCPUs (AMD EPYC).", "Together these used 45 vCPU-minutes."]}}